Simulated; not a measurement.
{"defect": "N in place of O", "place": "0.5 Å into the monoclinic HfO₂ from interface 2, monoclinic HfO₂(001) over amorphous SiO₂", "stack": "monoclinic HfO₂(001) on amorphous SiO₂", "series": ["N on the O site in a stack of monoclinic HfO₂(001) on amorphous SiO₂, by its depth at interface 2, monoclinic HfO₂(001) over amorphous SiO₂"], "model": "The clean cell has 267 atoms and is 11.5 × 11.6 Å in the plane. It repeats 13 Å of monoclinic HfO₂ and 14 Å of amorphous SiO₂, with no vacuum. The periodic stack has 13 Å of monoclinic HfO₂(001), at its own lattice, and 14 Å of amorphous SiO₂, with two abrupt interfaces and no hydrogen. The glass was melted and quenched between the crystal's faces, with springs to keep the crystal whole, on the learned potential NEP89, and then annealed on the learned potential PET-MAD, while a restraint kept the layers from polarising along the normal. This one was chosen from 8 that r²SCAN relaxed, by their energies, gaps, built-in fields and odd coordinations. r²SCAN aged it by keeping whichever of 377 local disturbances lowered it, and relaxed its atoms and its period. It is one model of many possible local structures.", "method": "Plane-wave PAW DFT in our DFT code, with waves that fade out about a cutoff of 510 eV and end at 561, the one k-point (¼, ¼, ¼) and 0.01 eV of Gaussian smearing. The meta-GGA r²SCAN and the screened hybrid HSE06 each relaxed all the atoms, at a fixed lattice. The learned potential PET-MAD, which knows no charge, relaxed 46 starts near this site and proposed 11 forms. Rough neutral single points, and then the relaxed states' orbitals, suggested which charges could be stable with the Fermi level between about -0.6 and 6.9 eV on HSE06's scale below. No charge past ±4 was tried, nor past ±2 in a cell that differs from the clean one only by an O atom or an added H. This case is an exception, as its search went on to +5. r²SCAN relaxed the likeliest forms, and some that were built by rule, with the charge +5, +3, +2, +1, 0, −1, −2 or −3. In each charge that it held, it also relaxed any new form among the lowest two that another learned potential found from those forms and 32 or more distortions. That search had two rounds, whose starts and forms are counted together, repeats included. The second had more and other distortions, and handed up to twice as many forms to r²SCAN. There were also starts with the guest bonded to nearby O atoms, as nitrite, sulfite or selenite, and with any H of its own as a proton beside it. HSE06 relaxed the lowest of them and further starts, with the charge +5, +4, +3, +2, +1, 0 or −1. Each charge's lowest state was then solved again, in every functional, with a free spin and a search for lower electronic states. A charge counts only if it stays at the defect. Its periodic images are removed by this study's own solution of Komsa and Pasquarello's model, with a Gaussian charge and a fitted dipole between layers of calculated permittivity, lined up at the far atoms. As a check, HSE06 relaxed each state again in a cell of twice the area, without that search. A layer's band edges are calculated apart, in the same functional on a k-mesh, and lined up by the potential at its inner atoms. They are the bulk material's, and lack a thin layer's confinement, though a monolayer's are those of the lone sheet. A crystal's have r²SCAN's shift from spin–orbit coupling, which nothing else has, and a glass's lie in the tails of its bands. No energy has vibrations or temperature.", "known_errors": "Against 10 measured levels of dangling bonds at Si and SiC under SiO₂, HSE06 was 0.58 eV off on average (28% of the gap). That failed our check, as it did no better between like cases than predicting no change. On Si its +1/0 levels were on average 0.31 eV too low (28%), and its 0/−1 levels 0.13 eV too high (12%). On SiC those of a C adatom over a second-layer C, which may not be the measured centre, were 2.01 eV too high (62%). Against 46 measured levels of main-group defects in bulk crystals, placed in the middle of such stacks' channels, HSE06 gave a value for 43, and was 0.13 eV off on average (7% of the gap). That missed our marks, but beat predicting no change between like cases. Against 24 measured levels of transition metals placed likewise, HSE06 was 0.18 eV off on average (13% of the gap). That passed our check. Against 9 measured levels in insulators, which are less surely assigned, HSE06 gave a value for 7, and was 0.54 eV off on average (8% of the insulator's calculated gap), mostly too low. That missed our marks, but beat predicting no change between like cases. Against 36 measured valence offsets at insulators, HSE06 was 0.73 eV off on average (36% of their size), mostly too low. That missed our marks, but beat predicting no change between like cases. HSE06's isotropic hyperfine couplings were a median of 22% from 9 measured ones. That missed our marks, but beat predicting no change between like cases. This stack's HSE06 barrier for holes from monoclinic HfO₂ into amorphous SiO₂, as a mean over its interfaces, is 0.44 eV (43%) under the median of 2 laboratories' measurements. A 4×4 k-mesh moved r²SCAN's formation energies of seven defects by up to 0.03 eV (about 1%) in a stack on Si that is 12 Å wide, and a Si vacancy's by 0.18 eV (about 5%) in one of 11 Å. The search for forms had one round unless the method says two, and it can miss a lower one, above all in a glass. After one round, a harder search put some charge over 0.1 eV lower in r²SCAN in 18 of 70 random defects, by 0.55 eV on average (19% of those formation energies) and up to 1.3. After two, a third round did so in 8 of 50 others, by 0.47 eV on average (23% of those formation energies) and up to 1.0. A state with fewer than two unpaired electrons had our DFT code's light search for lower electronic states, and its standard one lowered none of 180 such states. In 139 defects, VASP's r²SCAN levels on the same structures differed by 0.02 eV on average (0.8% of the first layer's HSE06 gap).", "notes": ["In HSE06's charge +3, +2 and +1 the stack's own anions have bonded to each other (O216–O239), which takes two holes. A level that makes such a bond may be the stack's own, and the search reaches it beside only some defects.", "At a level outside the gap of monoclinic HfO₂, one of the two charges would in time give its carrier to those bands. It stays at the defect here, since this thin cell's gap is wider or its own atoms hold it."], "conventions": "Edges, levels and orbitals count from each functional's own valence edge of monoclinic HfO₂, where that layer comes nearest to the defect. A formation energy has the Fermi level there, and exchanges atoms with N₂ molecules and O₂ molecules. Atoms keep their numbers in the clean stack. The near atoms' places count from the defect's centre, with z across the layers. Each is at its periodic image nearest that, so a bond may cross the cell's edge. An IAO charge is an atom's charge in our DFT code's intrinsic atomic orbitals. A distortion includes any shift of whole layers against each other, which so small a cell can exaggerate.", "the_site_in_the_clean_stack_in_HSE06": {"atoms": [{"atom": "O212", "bonds_angstrom": ["Si 1.667", "Hf 2.121", "Hf 2.314"], "bond_angles_degrees": [101.6, 123.3, 132.6], "iao_charge": -0.87}]}, "band_edges_eV": {"HSE06": {"monoclinic HfO₂": {"valence": 0.0, "conduction": 5.68}, "amorphous SiO₂": {"valence": -0.61, "conduction": 6.86}}, "HISS": {"monoclinic HfO₂": {"valence": 0.0, "conduction": 6.51}, "amorphous SiO₂": {"valence": -0.67, "conduction": 7.87}}, "TASK": {"monoclinic HfO₂": {"valence": 0.0, "conduction": 5.51}, "amorphous SiO₂": {"valence": -0.54, "conduction": 7.95}}, "r²SCAN": {"monoclinic HfO₂": {"valence": 0.0, "conduction": 4.58}, "amorphous SiO₂": {"valence": -0.5, "conduction": 5.86}}, "G₀W₀ from HSE06, in the bulk crystal, on HSE06's scale, with no like correction to the defect's levels": {"known_error": "G₀W₀'s edges aren't shown to be better than the hybrids'. It has no vertex terms or vibrations, its gap of Si is 1.41 eV, or 26% over the 1.12 measured at room temperature, and a start from r²SCAN made seven crystals' gaps 6 to 15% narrower.", "monoclinic HfO₂": {"valence": -0.84, "conduction": 5.76}}}, "lowest held charges as the Fermi level rises through the gap of monoclinic HfO₂": {"HSE06": ["+3", "+2", "+1", "0", "−1"], "HISS": ["+4", "+3", "+2", "0", "−1"], "TASK": ["+2", "+1", "0", "−1"], "r²SCAN": ["+2", "0", "−1"]}, "charge_transition_levels": [{"charges": "+4/+3", "eV": {"HSE06": -0.14, "HISS": 0.26, "TASK": -0.62}, "against monoclinic HfO₂": {"under the valence edge": ["HSE06", "TASK"], "in the gap": ["HISS"]}, "in_HSE06": {"both_charges_can_be_the_lowest": true, "mass_weighted_distortion_angstrom_root_u": 4.3, "note": "The two charges differ in their bonds, so the distortion and any relaxation energy include that rebonding, which may have a barrier.", "from the edges of monoclinic HfO₂, eV": {"over_valence": -0.14, "under_conduction": 5.82}, "from the edges of amorphous SiO₂, eV": {"over_valence": 0.47, "under_conduction": 7.0}, "at the fixed atoms of charge +4": {"vertical_level_eV": 1.52, "relaxation_energy_eV": 1.65}, "eV in a cell of twice the area": -0.11}}, {"charges": "+3/+2", "eV": {"HSE06": 0.41, "HISS": 0.76, "TASK": -0.48}, "against monoclinic HfO₂": {"in the gap": ["HSE06", "HISS"], "under the valence edge": ["TASK"]}, "in_HSE06": {"both_charges_can_be_the_lowest": true, "mass_weighted_distortion_angstrom_root_u": 7.1, "note": "The two charges differ in their bonds, so the distortion and any relaxation energy include that rebonding, which may have a barrier.", "from the edges of monoclinic HfO₂, eV": {"over_valence": 0.41, "under_conduction": 5.27}, "from the edges of amorphous SiO₂, eV": {"over_valence": 1.02, "under_conduction": 6.45}, "at the fixed atoms of charge +3": {"vertical_level_eV": 4.86, "relaxation_energy_eV": 4.45}, "eV in a cell of twice the area": 0.45}}, {"charges": "+2/+1", "eV": {"HSE06": 0.95, "HISS": 1.52, "TASK": 0.37, "r²SCAN": 0.3}, "against monoclinic HfO₂": {"in the gap": ["HSE06", "HISS", "TASK", "r²SCAN"]}, "in_HSE06": {"both_charges_can_be_the_lowest": true, "mass_weighted_distortion_angstrom_root_u": 3.3, "from the edges of monoclinic HfO₂, eV": {"over_valence": 0.95, "under_conduction": 4.73}, "from the edges of amorphous SiO₂, eV": {"over_valence": 1.56, "under_conduction": 5.91}, "at the fixed atoms of charge +2": {"vertical_level_eV": 2.31, "relaxation_energy_eV": 1.36}, "eV in a cell of twice the area": 0.97}}, {"charges": "+2/0", "eV": {"HSE06": 1.0, "HISS": 1.46, "TASK": 0.43, "r²SCAN": 0.2}, "against monoclinic HfO₂": {"in the gap": ["HSE06", "HISS", "TASK", "r²SCAN"]}}, {"charges": "+1/0", "eV": {"HSE06": 1.04, "HISS": 1.39, "TASK": 0.48, "r²SCAN": 0.1}, "against monoclinic HfO₂": {"in the gap": ["HSE06", "HISS", "TASK", "r²SCAN"]}, "in_HSE06": {"both_charges_can_be_the_lowest": true, "mass_weighted_distortion_angstrom_root_u": 13.4, "note": "The two charges differ in their bonds, so the distortion and any relaxation energy include that rebonding, which may have a barrier.", "from the edges of monoclinic HfO₂, eV": {"over_valence": 1.04, "under_conduction": 4.64}, "from the edges of amorphous SiO₂, eV": {"over_valence": 1.66, "under_conduction": 5.82}, "eV in a cell of twice the area": 1.06}}, {"charges": "0/−1", "eV": {"HSE06": 2.14, "HISS": 2.81, "TASK": 1.52, "r²SCAN": 1.45}, "against monoclinic HfO₂": {"in the gap": ["HSE06", "HISS", "TASK", "r²SCAN"]}, "in_HSE06": {"both_charges_can_be_the_lowest": true, "mass_weighted_distortion_angstrom_root_u": 3.9, "from the edges of monoclinic HfO₂, eV": {"over_valence": 2.14, "under_conduction": 3.54}, "from the edges of amorphous SiO₂, eV": {"over_valence": 2.75, "under_conduction": 4.72}, "at the fixed atoms of charge 0": {"vertical_level_eV": 3.52, "relaxation_energy_eV": 1.38}, "at the fixed atoms of charge −1": {"vertical_level_eV": 0.82, "relaxation_energy_eV": 1.32}, "eV in a cell of twice the area": 2.13}}], "U = E(q+1) + E(q−1) − 2E(q), in eV, by q": {"+3": {"HSE06": 0.55, "HISS": 0.49, "TASK": 0.14}, "+2": {"HSE06": 0.54, "HISS": 0.76, "TASK": 0.85}, "+1": {"HSE06": 0.1, "HISS": -0.13, "TASK": 0.11, "r²SCAN": -0.19}, "0": {"HSE06": 1.1, "HISS": 1.42, "TASK": 1.04, "r²SCAN": 1.35}}, "charge_states": [{"charge": "+4", "formation_energy_eV": {"HSE06": 2.81, "HISS": 1.26}, "in_HSE06": {"net_spin_moment_mu_B": 1, "atoms": [{"atom": "N268", "bonds_angstrom": {"O128": 1.336, "Si187": 1.78, "Hf5": 2.127, "Hf8": 2.747}, "bond_angles_degrees": [73.6, 97.4, 108.7, 121.2, 128.0, 129.8], "iao_charge": -0.4}, {"atom": "O128", "bonds_angstrom": {"N268": 1.336, "Hf5": 2.169, "Hf9": 2.474}, "bond_angles_degrees": [70.2, 124.7, 153.3], "iao_charge": -0.34, "iao_charge_in_the_clean_stack": -0.76}, {"atom": "Hf15", "bonds_angstrom": {"O75": 1.994, "O84": 2.029, "O100": 2.079, "O110": 2.145, "O63": 2.187, "O115": 2.26}, "iao_charge": 1.57, "iao_charge_in_the_clean_stack": 1.55}, {"atom": "Si164", "bonds_angstrom": {"O226": 1.577, "O134": 1.593, "O143": 1.652, "O234": 1.713}, "bond_angles_degrees": [96.6, 98.6, 113.3, 114.2, 114.9, 116.5], "iao_charge": 1.8, "iao_charge_in_the_clean_stack": 1.8}, {"atom": "O216", "bonds_angstrom": {"O239": 1.445, "Si187": 1.656}, "bond_angles_degrees": [103.0], "iao_charge": -0.42, "iao_charge_in_the_clean_stack": -0.91}, {"atom": "Si187", "bonds_angstrom": {"O243": 1.583, "O234": 1.621, "O216": 1.656, "N268": 1.78}, "bond_angles_degrees": [98.5, 100.0, 104.7, 106.5, 118.0, 124.7], "iao_charge": 1.75, "iao_charge_in_the_clean_stack": 1.75}, {"atom": "O239", "bonds_angstrom": {"O216": 1.445, "Si159": 1.725, "Hf5": 2.458}, "bond_angles_degrees": [90.3, 118.4, 120.8], "iao_charge": -0.47, "iao_charge_in_the_clean_stack": -0.89}], "new_bonds_angstrom": {"Hf2–O230": 2.57, "Hf5–N268": 2.13, "Hf8–N268": 2.75, "O128–N268": 1.34, "O143–Si164": 1.65, "Si187–O234": 1.62, "Si187–N268": 1.78, "O216–O239": 1.44}, "broken_bonds_angstrom": {"Hf15–O128": 2.93, "Si164–O216": 3.73, "Si187–O239": 2.43}, "largest_move_of_a_host_atom_angstrom": {"within 5 Å": 1.48, "beyond": 0.51}, "hirshfeld_spins": {"N268": 0.46, "O128": 0.35}, "hyperfine_couplings_MHz": [{"atom": "O128", "isotope": "O-17", "isotropic": -41.6, "principal_values": [-171.1, 21.6, 24.7]}, {"atom": "N268", "isotope": "N-14", "isotropic": 28.1, "principal_values": [-0.6, 0.3, 84.5]}, {"atom": "Hf5", "isotope": "Hf-177", "isotropic": -12.8, "principal_values": [-15.5, -14.7, -8.3]}, {"atom": "O216", "isotope": "O-17", "isotropic": 0.4, "principal_values": [-11.5, 6.0, 6.6]}], "localised_orbitals": [{"eV": 0.94, "spin": "down", "filling": 0.0, "share_on_the_near_atoms": 0.95, "largest_shares": {"N268": 0.44, "O128": 0.32}}, {"eV": 4.25, "spin": "up", "filling": 0.0, "share_on_the_near_atoms": 0.76, "largest_shares": {"O216": 0.21, "O239": 0.19, "Hf8": 0.09, "Si187": 0.08}}], "included_correction_for_periodic_images_eV": 0.95, "near_atoms_angstrom": {"N268": [-0.29, -0.6, 0.35], "Si187": [0.46, -1.33, -1.09], "O128": [-0.97, -1.55, 1.01], "O234": [1.89, -0.59, -1.23], "Hf5": [-2.27, 0.13, 0.58], "Hf8": [1.88, 0.89, 1.16], "O216": [-0.71, -0.99, -2.22], "O239": [-1.94, -1.18, -1.48], "O126": [0.67, 2.49, 1.17], "O243": [0.75, -2.77, -0.51], "O95": [0.76, 0.54, 2.79], "O251": [-2.26, 1.81, -0.6], "O134": [1.17, 1.49, -2.42], "O112": [-1.95, 1.49, 1.97], "O113": [2.57, -0.94, 1.71], "Si164": [2.54, 0.83, -1.93], "O143": [3.2, 1.45, -0.55], "Hf3": [2.82, -2.7, 0.25], "O110": [-3.4, -0.68, 2.09], "Si159": [-3.43, -0.59, -2.11], "Hf9": [-0.38, -3.95, 1.01], "O84": [-0.89, -1.57, 3.82], "O226": [3.58, 0.54, -3.08], "Hf15": [-2.68, -2.34, 3.24], "O100": [-1.65, -4.03, 2.61], "O115": [-4.26, -3.18, 1.86], "O63": [-3.12, -0.85, 4.78], "O75": [-3.85, -3.31, 4.53]}}, "change of HSE06's formation energy in a cell of twice the area, eV": -0.11}, {"charge": "+3", "formation_energy_eV": {"HSE06": 2.67, "HISS": 1.53}, "in_HSE06": {"net_spin_moment_mu_B": 0, "atoms": [{"atom": "N268", "bonds_angstrom": {"O128": 1.49, "Si187": 1.729, "Hf5": 2.135, "Hf8": 2.319}, "bond_angles_degrees": [66.2, 103.8, 108.2, 119.8, 125.0, 126.3], "iao_charge": -0.65}, {"atom": "Hf8", "bonds_angstrom": {"O95": 1.994, "O126": 2.014, "O113": 2.049, "O102": 2.144, "O143": 2.279, "N268": 2.319}, "iao_charge": 1.55, "iao_charge_in_the_clean_stack": 1.6}, {"atom": "O234", "bonds_angstrom": {"Si187": 1.638, "Si164": 1.687, "Hf3": 2.69}, "bond_angles_degrees": [85.9, 134.0, 137.1], "iao_charge": -0.89, "iao_charge_in_the_clean_stack": -0.87}, {"atom": "Hf15", "bonds_angstrom": {"O75": 2.005, "O84": 2.026, "O100": 2.066, "O110": 2.111, "O63": 2.192, "O115": 2.278}, "iao_charge": 1.57, "iao_charge_in_the_clean_stack": 1.55}, {"atom": "O128", "bonds_angstrom": {"N268": 1.49, "Hf5": 2.053, "Hf9": 2.499}, "bond_angles_degrees": [72.1, 123.4, 144.9], "iao_charge": -0.52, "iao_charge_in_the_clean_stack": -0.76}, {"atom": "Si164", "bonds_angstrom": {"O226": 1.584, "O134": 1.6, "O143": 1.651, "O234": 1.687}, "bond_angles_degrees": [99.3, 100.5, 112.2, 114.2, 114.3, 114.4], "iao_charge": 1.79, "iao_charge_in_the_clean_stack": 1.8}, {"atom": "O216", "bonds_angstrom": {"O239": 1.445, "Si187": 1.661}, "bond_angles_degrees": [99.1], "iao_charge": -0.43, "iao_charge_in_the_clean_stack": -0.91}, {"atom": "Si187", "bonds_angstrom": {"O243": 1.601, "O234": 1.638, "O216": 1.661, "N268": 1.729}, "bond_angles_degrees": [102.3, 102.9, 103.9, 109.1, 116.7, 120.1], "iao_charge": 1.73, "iao_charge_in_the_clean_stack": 1.75}], "new_bonds_angstrom": {"Hf2–O230": 2.63, "Hf5–N268": 2.13, "Hf8–N268": 2.32, "O128–N268": 1.49, "O143–Si164": 1.65, "Si187–O234": 1.64, "Si187–N268": 1.73, "O216–O239": 1.45}, "broken_bonds_angstrom": {"Hf8–O234": 2.92, "Hf15–O128": 2.96, "Si164–O216": 3.73, "Si187–O239": 2.37}, "largest_move_of_a_host_atom_angstrom": {"within 5 Å": 1.45, "beyond": 0.56}, "localised_orbitals": [{"eV": 4.44, "spin": "both", "filling": 0.0, "share_on_the_near_atoms": 0.7, "largest_shares": {"Hf8": 0.2, "N268": 0.13, "O128": 0.12, "Hf9": 0.06}}], "included_correction_for_periodic_images_eV": 0.54, "near_atoms_angstrom": {"N268": [-0.07, -0.41, 0.34], "Si187": [0.45, -1.27, -1.07], "O128": [-0.83, -1.42, 1.12], "Hf5": [-2.14, 0.07, 0.58], "Hf8": [1.73, 0.82, 1.14], "O234": [1.95, -0.69, -1.36], "O216": [-0.68, -1.08, -2.27], "O239": [-1.88, -1.21, -1.48], "O243": [0.75, -2.73, -0.47], "O126": [0.7, 2.55, 1.23], "O251": [-2.23, 1.81, -0.58], "O95": [0.77, 0.56, 2.87], "O134": [1.18, 1.47, -2.42], "O112": [-1.93, 1.49, 1.99], "O113": [2.61, -0.93, 1.75], "Si164": [2.54, 0.78, -1.94], "O143": [3.16, 1.4, -0.54], "Hf3": [2.83, -2.68, 0.23], "Hf9": [-0.37, -3.87, 1.0], "O110": [-3.36, -0.7, 2.1], "O84": [-0.89, -1.59, 3.9], "O102": [3.42, 1.69, 2.12], "O226": [3.61, 0.59, -3.09], "Hf15": [-2.67, -2.33, 3.25], "O100": [-1.64, -4.0, 2.61], "O115": [-4.26, -3.19, 1.86], "O63": [-3.13, -0.84, 4.8], "O75": [-3.86, -3.31, 4.53]}}, "change of HSE06's formation energy in a cell of twice the area, eV": -0.07}, {"charge": "+2", "formation_energy_eV": {"HSE06": 3.08, "HISS": 2.28, "r²SCAN": 4.58}, "in_HSE06": {"net_spin_moment_mu_B": 1, "atoms": [{"atom": "N268", "bonds_angstrom": {"Si187": 1.724, "Hf8": 2.208, "Hf5": 2.212}, "bond_angles_degrees": [113.2, 115.2, 129.6], "iao_charge": -0.75}, {"atom": "Hf8", "bonds_angstrom": {"O95": 1.997, "O126": 2.003, "O113": 2.075, "O102": 2.119, "N268": 2.208, "O143": 2.263}, "iao_charge": 1.52, "iao_charge_in_the_clean_stack": 1.6}, {"atom": "O234", "bonds_angstrom": {"Si187": 1.638, "Si164": 1.673, "Hf3": 2.68}, "bond_angles_degrees": [86.5, 124.2, 134.5], "iao_charge": -0.89, "iao_charge_in_the_clean_stack": -0.87}, {"atom": "Si164", "bonds_angstrom": {"O226": 1.589, "O134": 1.605, "O143": 1.654, "O234": 1.673}, "bond_angles_degrees": [101.7, 104.3, 109.9, 112.3, 113.5, 113.9], "iao_charge": 1.79, "iao_charge_in_the_clean_stack": 1.8}, {"atom": "O216", "bonds_angstrom": {"O239": 1.444, "Si187": 1.664}, "bond_angles_degrees": [99.0], "iao_charge": -0.43, "iao_charge_in_the_clean_stack": -0.91}, {"atom": "Si187", "bonds_angstrom": {"O243": 1.606, "O234": 1.638, "O216": 1.664, "N268": 1.724}, "bond_angles_degrees": [101.9, 105.1, 107.1, 107.3, 116.5, 118.0], "iao_charge": 1.71, "iao_charge_in_the_clean_stack": 1.75}, {"atom": "O239", "bonds_angstrom": {"O216": 1.444, "Si159": 1.711, "Hf5": 2.465}, "bond_angles_degrees": [91.2, 120.2, 120.6], "iao_charge": -0.47, "iao_charge_in_the_clean_stack": -0.89}], "new_bonds_angstrom": {"Hf2–O230": 2.63, "Hf5–N268": 2.21, "Hf8–N268": 2.21, "O143–Si164": 1.65, "Si187–O234": 1.64, "Si187–N268": 1.72, "O216–O239": 1.44}, "broken_bonds_angstrom": {"Hf8–O234": 3.24, "Si164–O216": 3.72, "Si187–O239": 2.37}, "largest_move_of_a_host_atom_angstrom": {"within 5 Å": 1.41, "beyond": 0.37}, "hirshfeld_spins": {"N268": 0.73}, "hyperfine_couplings_MHz": [{"atom": "N268", "isotope": "N-14", "isotropic": 23.2, "principal_values": [-15.6, -14.9, 100.0]}, {"atom": "Si187", "isotope": "Si-29", "isotropic": 34.9, "principal_values": [33.6, 35.2, 35.8]}, {"atom": "Hf8", "isotope": "Hf-177", "isotropic": -23.9, "principal_values": [-25.9, -23.7, -22.2]}, {"atom": "O243", "isotope": "O-17", "isotropic": -5.6, "principal_values": [-23.2, 3.2, 3.3]}], "localised_orbitals": [{"eV": 1.88, "spin": "down", "filling": 0.0, "share_on_the_near_atoms": 0.96, "largest_shares": {"N268": 0.67}}], "included_correction_for_periodic_images_eV": 0.29, "near_atoms_angstrom": {"N268": [0.06, 0.01, 0.1], "Si187": [0.51, -1.13, -1.12], "Hf5": [-2.07, -0.1, 0.66], "Hf8": [1.75, 0.94, 1.17], "O216": [-0.65, -1.05, -2.32], "O243": [0.69, -2.53, -0.35], "O239": [-1.83, -1.25, -1.51], "O234": [2.05, -0.79, -1.56], "O128": [-1.58, -1.99, 1.23], "O251": [-2.23, 1.73, -0.53], "O95": [0.75, 0.57, 2.85], "O126": [0.75, 2.67, 1.31], "O134": [1.23, 1.46, -2.42], "O112": [-1.89, 1.42, 2.01], "O113": [2.56, -0.89, 1.73], "Si164": [2.59, 0.74, -1.96], "O143": [3.18, 1.35, -0.54], "Hf3": [2.79, -2.64, 0.22], "Si159": [-3.34, -0.65, -2.04], "O102": [3.46, 1.73, 2.14], "O226": [3.68, 0.64, -3.12]}}, "change of HSE06's formation energy in a cell of twice the area, eV": -0.04, "higher_forms_without_the_electronic_search": {"r²SCAN": [{"eV_higher": 0.22, "net_spin_moment_mu_B": 1, "new_bonds_angstrom": {"Hf2–O230": 2.62, "Hf5–N268": 2.22, "Hf8–N268": 2.21, "O143–Si164": 1.64, "Si187–N268": 1.74, "O216–O234": 1.49}, "broken_bonds_angstrom": {"Hf8–O234": 3.18, "Si164–O216": 2.53}}, {"eV_higher": 0.63, "net_spin_moment_mu_B": 1, "new_bonds_angstrom": {"Hf2–O230": 2.67, "Hf5–N268": 2.11, "Hf8–N268": 2.34, "O128–N268": 1.54, "O143–Si164": 1.66, "Si187–N268": 1.78}, "broken_bonds_angstrom": {"Hf15–O128": 2.84, "Si164–O216": 2.85}}, {"eV_higher": 1.06, "net_spin_moment_mu_B": 1, "new_bonds_angstrom": {"Hf2–O230": 2.55, "Hf5–O243": 2.23, "Hf5–N268": 2.17, "Hf8–N268": 2.18, "Hf9–O234": 2.19, "O128–O243": 1.49, "O143–Si164": 1.67, "Si187–O234": 1.63, "Si187–N268": 1.74}, "broken_bonds_angstrom": {"Hf3–O243": 4.72, "Hf5–O239": 2.93, "Hf8–O234": 3.89, "Si164–O234": 4.03, "Si187–O243": 2.95}}]}}, {"charge": "+1", "formation_energy_eV": {"HSE06": 4.03, "HISS": 3.8, "r²SCAN": 4.88}, "in_HSE06": {"net_spin_moment_mu_B": 0, "atoms": [{"atom": "N268", "bonds_angstrom": {"Si187": 1.661, "Hf8": 2.043, "Hf5": 2.092}, "bond_angles_degrees": [111.8, 114.1, 130.9], "iao_charge": -1.04}, {"atom": "Hf8", "bonds_angstrom": {"O95": 2.014, "O126": 2.021, "N268": 2.043, "O113": 2.105, "O102": 2.265, "O143": 2.295}, "iao_charge": 1.49, "iao_charge_in_the_clean_stack": 1.6}, {"atom": "O234", "bonds_angstrom": {"Si187": 1.666, "Si164": 1.671, "Hf3": 2.567}, "bond_angles_degrees": [88.1, 122.6, 136.9], "iao_charge": -0.89, "iao_charge_in_the_clean_stack": -0.87}, {"atom": "Si164", "bonds_angstrom": {"O226": 1.598, "O134": 1.603, "O143": 1.652, "O234": 1.671}, "bond_angles_degrees": [103.3, 104.0, 110.4, 110.7, 113.7, 114.0], "iao_charge": 1.79, "iao_charge_in_the_clean_stack": 1.8}, {"atom": "O216", "bonds_angstrom": {"O239": 1.443, "Si187": 1.681}, "bond_angles_degrees": [97.1], "iao_charge": -0.44, "iao_charge_in_the_clean_stack": -0.91}, {"atom": "Si187", "bonds_angstrom": {"O243": 1.626, "N268": 1.661, "O234": 1.666, "O216": 1.681}, "bond_angles_degrees": [98.9, 108.1, 110.8, 112.3, 113.0, 113.1], "iao_charge": 1.67, "iao_charge_in_the_clean_stack": 1.75}, {"atom": "O239", "bonds_angstrom": {"O216": 1.443, "Si159": 1.702, "Hf5": 2.439}, "bond_angles_degrees": [92.7, 119.4, 122.8], "iao_charge": -0.47, "iao_charge_in_the_clean_stack": -0.89}], "new_bonds_angstrom": {"Hf2–O230": 2.69, "Hf5–N268": 2.09, "Hf8–N268": 2.04, "O143–Si164": 1.65, "Si187–O234": 1.67, "Si187–N268": 1.66, "O216–O239": 1.44}, "broken_bonds_angstrom": {"Hf8–O234": 3.11, "Si164–O216": 3.69, "Si187–O239": 2.35}, "largest_move_of_a_host_atom_angstrom": {"within 5 Å": 1.37, "beyond": 0.36}, "localised_orbitals": [{"eV": 0.19, "spin": "both", "filling": 1.0, "share_on_the_near_atoms": 0.93, "largest_shares": {"N268": 0.57}}], "included_correction_for_periodic_images_eV": 0.08, "near_atoms_angstrom": {"N268": [0.06, 0.05, 0.12], "Si187": [0.49, -1.1, -1.0], "Hf5": [-1.96, -0.09, 0.64], "Hf8": [1.64, 0.89, 1.11], "O216": [-0.59, -1.11, -2.28], "O239": [-1.79, -1.25, -1.5], "O234": [2.06, -0.8, -1.47], "O243": [0.71, -2.56, -0.33], "O128": [-1.62, -2.04, 1.23], "O251": [-2.29, 1.76, -0.51], "O95": [0.77, 0.59, 2.9], "O112": [-1.87, 1.44, 2.02], "O126": [0.78, 2.7, 1.36], "O134": [1.27, 1.43, -2.49], "O113": [2.59, -0.88, 1.76], "Si164": [2.59, 0.72, -1.94], "O143": [3.16, 1.37, -0.54], "Hf3": [2.82, -2.62, 0.18], "Si159": [-3.3, -0.66, -2.02], "O102": [3.47, 1.75, 2.14], "O226": [3.68, 0.6, -3.1]}}, "change of HSE06's formation energy in a cell of twice the area, eV": -0.02, "higher_forms_without_the_electronic_search": {"r²SCAN": [{"eV_higher": 0.21, "net_spin_moment_mu_B": 0, "new_bonds_angstrom": {"Hf2–O230": 2.57, "Hf5–N268": 2.16, "Hf19–O234": 2.66, "O143–Si164": 1.67, "Si187–N268": 1.75, "O234–N268": 1.48}, "broken_bonds_angstrom": {"Hf5–O239": 2.95, "Si164–O234": 3.59}}, {"eV_higher": 0.27, "net_spin_moment_mu_B": 0, "new_bonds_angstrom": {"Hf5–N268": 2.11, "Hf8–N268": 2.04, "O143–Si164": 1.64, "Si187–N268": 1.68, "O216–O234": 1.49}, "broken_bonds_angstrom": {"Hf8–O234": 3.08, "Si164–O216": 2.52}}, {"eV_higher": 1.19, "net_spin_moment_mu_B": 0, "new_bonds_angstrom": {"Hf5–N268": 2.18, "Hf8–N268": 2.22, "O143–Si164": 1.67, "Si187–N268": 1.75}, "broken_bonds_angstrom": {"Si164–O216": 2.93}}]}}, {"charge": "0", "formation_energy_eV": {"HSE06": 5.08, "HISS": 5.19, "r²SCAN": 4.98}, "in_HSE06": {"net_spin_moment_mu_B": 1, "atoms": [{"atom": "N268", "bonds_angstrom": {"Si187": 1.763, "Hf5": 2.176, "Hf8": 2.319}, "bond_angles_degrees": [100.4, 124.6, 133.0], "iao_charge": -0.74}], "new_bonds_angstrom": {"Hf5–N268": 2.18, "Hf8–N268": 2.32, "Si187–N268": 1.76}, "largest_move_of_a_host_atom_angstrom": {"within 5 Å": 0.15, "beyond": 0.06}, "hirshfeld_spins": {"N268": 0.74}, "hyperfine_couplings_MHz": [{"atom": "N268", "isotope": "N-14", "isotropic": 23.7, "principal_values": [-15.2, -14.7, 101.1]}, {"atom": "Si187", "isotope": "Si-29", "isotropic": 35.4, "principal_values": [34.2, 35.8, 36.1]}, {"atom": "O243", "isotope": "O-17", "isotropic": -7.6, "principal_values": [-28.3, 2.7, 2.8]}, {"atom": "Hf5", "isotope": "Hf-177", "isotropic": -24.0, "principal_values": [-25.4, -23.7, -23.0]}], "localised_orbitals": [{"eV": 3.1, "spin": "down", "filling": 0.0, "share_on_the_near_atoms": 0.96, "largest_shares": {"N268": 0.67}}], "included_correction_for_periodic_images_eV": 0.0, "near_atoms_angstrom": {"N268": [0.0, 0.0, 0.0], "Si187": [-0.06, -1.24, -1.25], "Hf5": [-2.05, -0.06, 0.72], "Hf8": [1.95, 0.9, 0.86], "O243": [0.52, -2.52, -0.44], "O239": [-1.68, -1.29, -1.59], "O234": [2.49, -0.49, -0.78], "O128": [-1.6, -1.98, 1.25], "O216": [0.78, -0.91, -2.59], "O95": [0.77, 0.56, 2.72], "O251": [-2.25, 1.76, -0.47], "O134": [1.35, 1.55, -2.17], "O126": [0.84, 2.61, 1.25], "Si164": [2.04, 0.1, -2.24], "O112": [-1.9, 1.48, 2.04], "O113": [2.68, -0.85, 1.84], "Hf3": [2.78, -2.45, 0.16]}}, "change of HSE06's formation energy in a cell of twice the area, eV": 0.0, "higher_forms_without_the_electronic_search": {"r²SCAN": [{"eV_higher": 0.95, "net_spin_moment_mu_B": 1, "new_bonds_angstrom": {"Hf5–N268": 2.06, "Hf8–N268": 2.02, "O143–Si164": 1.66, "Si187–N268": 1.7}, "broken_bonds_angstrom": {"Si164–O216": 2.94}}]}}, {"charge": "−1", "formation_energy_eV": {"HSE06": 7.22, "HISS": 8.01, "r²SCAN": 6.44}, "in_HSE06": {"net_spin_moment_mu_B": 0, "atoms": [{"atom": "N268", "bonds_angstrom": {"Si187": 1.701, "Hf5": 2.05, "Hf8": 2.126}, "bond_angles_degrees": [100.7, 124.1, 132.0], "iao_charge": -1.04}], "new_bonds_angstrom": {"Hf5–N268": 2.05, "Hf8–N268": 2.13, "Si187–N268": 1.7}, "largest_move_of_a_host_atom_angstrom": {"within 5 Å": 0.15, "beyond": 0.07}, "localised_orbitals": [{"eV": 0.31, "spin": "both", "filling": 1.0, "share_on_the_near_atoms": 0.53, "largest_shares": {"N268": 0.28, "O143": 0.2, "O234": 0.06, "O110": 0.05}}, {"eV": 1.3, "spin": "both", "filling": 1.0, "share_on_the_near_atoms": 0.94, "largest_shares": {"N268": 0.62}}], "included_correction_for_periodic_images_eV": 0.07, "near_atoms_angstrom": {"N268": [0.01, 0.03, -0.01], "Si187": [-0.01, -1.22, -1.16], "Hf5": [-1.92, -0.04, 0.68], "Hf8": [1.79, 0.84, 0.83], "O239": [-1.64, -1.34, -1.55], "O243": [0.56, -2.57, -0.43], "O234": [2.51, -0.51, -0.82], "O216": [0.79, -0.96, -2.57], "O128": [-1.62, -2.02, 1.25], "O95": [0.77, 0.58, 2.76], "O251": [-2.31, 1.8, -0.46], "Si164": [2.03, 0.07, -2.27], "O126": [0.83, 2.65, 1.3], "O134": [1.36, 1.53, -2.33], "O112": [-1.88, 1.49, 2.04], "O113": [2.66, -0.85, 1.84], "Hf3": [2.8, -2.43, 0.12]}}, "change of HSE06's formation energy in a cell of twice the area, eV": -0.01}], "to_add_to_HSE06's_formation_energies_eV": {"with O from monoclinic HfO₂ that is in equilibrium with the element Hf": -5.45}, "HSE06's levels beyond that range, without the electronic search, eV": {"+5/+4": -1.95}, "charges_tried_and_not_held": {"r²SCAN": {"+3": "the charge or a change of bonds went elsewhere in the stack", "−2": "an electron lay in the stack's own empty states, wholly or in part", "−3": "an electron lay in the stack's own empty states, wholly or in part"}}, "agreement_of_the_functionals": {"formation_energies_of_one_sign": "6 of 6"}, "run_times": ["r²SCAN relaxation in our DFT code (267 atoms): 128 s on 16 vCPUs (AMD EPYC).", "search of the defect's forms with the learned potential PET-MAD, 2 runs (267 atoms): 150 to 369 s each on 16 vCPUs (AMD EPYC, Intel Xeon).", "r²SCAN single point with a search for lower states in our DFT code (267 atoms): 174 s on 32 vCPUs (AMD EPYC).", "r²SCAN rough single points on the proposed forms in our DFT code, 4 runs (267 atoms): 175 to 350 s each on 16 vCPUs (AMD EPYC 9755, Intel Xeon).", "r²SCAN relaxation in our DFT code, 35 runs (267 atoms): 14 to 43 s each on one H100.", "relaxations with a learned potential, and not DFT, 6 runs (267 atoms): 8 to 15 s each on one shared H100.", "r²SCAN single point with a search for lower states in our DFT code, 4 runs (267 atoms): 19 to 21 s each on one H100.", "HSE06 relaxation in our DFT code (267 atoms): 445 s on 32 vCPUs (AMD EPYC).", "HSE06 single point with a search for lower states in our DFT code (267 atoms): 61 s on one H200.", "HSE06 relaxation in our DFT code, 16 runs (267 to 534 atoms): 22 to 189 s each on one H100.", "HSE06 single point with a search for lower states in our DFT code, 12 runs (267 atoms): 62 to 131 s each on one H100.", "HISS single point with a search for lower states in our DFT code, 6 runs (267 atoms): 77 to 90 s each on one H100.", "HISS single point with a search for lower states in our DFT code (267 atoms): 89 s on one H200.", "TASK single point with a search for lower states in our DFT code, 6 runs (267 atoms): 19 to 27 s each on one H100.", "TASK single point with a search for lower states in our DFT code (267 atoms): 20 s on one H200."]}